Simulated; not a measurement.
{"formula": "Pt3Sn2Bi", "space_group": "Cmcm", "property": "electric field gradients and quadrupole couplings", "method": {"name": "r²SCAN", "program": "dft", "known_error": "These runs use's own PAW data, which differ from the ground state's."}, "notes": ["Spin–orbit coupling is left out, which can move the gradients at and beside Pt, Sn and Bi. In our tests it moved some heavy elements' by next to nothing, and Bi's in Bi₂Se₃ by over half."], "caution": "Some of these results are doubtful; see the notes after them.", "structure": {"cell": {"a": 12.696, "b": 7.262, "c": 5.511}, "sites": [["Pt", "4a", 0, 0, 0], ["Pt", "8e", 0.322, 0, 0], ["Sn", "8g", 0.1643, 0.1682, 0.25], ["Bi", "4c", 0, 0.6623, 0.25]], "relaxed_in": "r²SCAN", "starting_structure": "a calculated one from the Alexandria database"}, "values": {"sites": {"Pt1": {"Vzz_1e21_V_per_m2": -15.9, "asymmetry": 0.21}, "Pt2": {"Vzz_1e21_V_per_m2": -17.4, "asymmetry": 0.08}, "Sn": {"Vzz_1e21_V_per_m2": 5.53, "asymmetry": 0.2}, "Bi": {"Vzz_1e21_V_per_m2": -6.02, "asymmetry": 0.11, "Vzz_axis": "along b", "isotope": "209Bi", "quadrupole_coupling_size_MHz": 61.4, "highest_NQR_line_MHz": 10.2}}}, "ground_state": {"method": "r²SCAN", "program": "dft", "energy_above_hull_meV_per_atom": 18, "magnetic_order": "none"}, "notes_on_the_results": {"notes": ["The gradients are for atoms at rest. Vzz is the tensor's principal value of largest size. A coupling is the size of eQVzz/h, for the isotope's tabulated quadrupole moment Q (Stone, IAEA, INDC(NDS)-0833, 2021, and for Bi arXiv:2503.19488). A site's number counts its element's sites in the structure's order.", "At Bi, a coarser mesh of k-points changes the gradient by 15%.", "By Löwdin's projections in the DFT code, Bi's p orbital along the axis of Vzz holds 1.03 electrons, and the two across it 1.03 each on average. These counts move charge from anions to cations, so they compare only between sites with like neighbours, and to about 0.03 electron. In our tests an imbalance of under 0.2 electron followed the gradient poorly.", "The gradient at Pt1 and Pt2 is what is left of large parts that cancel.", "At Pt1, Pt2 and Sn, a coarser mesh of k-points may change the gradient by up to a quarter, or by 0.04 × 10²¹ V/m² where it is small.", "We haven't compared a gradient at Pt1 and Pt2 with measurement, so the known error doesn't cover it.", "The remaining notes are on the crystal's structure and ground state.", "Another structure of this formula, one from our own calculations in space group Cmcm too but with its atoms arranged differently, lies 16 meV per atom below the crystal."]}, "run_times": {"this_property": ["r²SCAN single point with electric field gradients (12 atoms, 720 k-points): 1.9 min on 4 vCPUs (Intel Xeon).", "r²SCAN single point with electric field gradients on a coarser k-mesh as a check (12 atoms, 360 k-points): 1.8 min on 4 vCPUs (Intel Xeon).", "r²SCAN single point (12 atoms, 360 k-points): 17 s on 16 vCPUs (AMD EPYC).", "Together these used 19 vCPU-minutes."]}}